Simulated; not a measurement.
{"formula": "La3Ga5SnO14", "space_group": "P321", "property": "point defect", "of": {"defect": "Sn vacancy"}, "method": {"name": "r²SCAN supercell at one k-point, searched from several starting structures in PBEsol, corrected for its size, and set against HSE06's band edges", "program": "VASP 6.6.1, with our DFT code for the band edges and the permittivity, and pydefect 0.10.1 for the correction"}, "notes": ["The remaining notes are on the crystal's structure and ground state.", "The gap in r²SCAN is typically 20 to 30% too narrow, by our tests."], "caution": "Some of these results are doubtful; see the notes after them.", "values": {"host_band_gap_eV": 5.18, "stable_charges": null, "transition_levels": [{"charges": "+2/+1", "above_valence_band_eV": null, "below_conduction_band_eV": null}, {"charges": "+1/0", "above_valence_band_eV": 1.32, "below_conduction_band_eV": 3.86}, {"charges": "0/-1", "above_valence_band_eV": 1.67, "below_conduction_band_eV": 3.5}, {"charges": "-1/-2", "above_valence_band_eV": null, "below_conduction_band_eV": null}, {"charges": "-2/-4", "above_valence_band_eV": null, "below_conduction_band_eV": null}], "formation_energy_with_fermi_level_at_valence_band_top_eV": {"+2": null, "+1": 4.69, "0": 6.01, "-1": 7.68, "-2": null, "-3": 12.25, "-4": 14.23}, "formation_energy_with_fermi_level_in_mid_gap_eV": 3.88, "growth_for_these_energies": {"favours_the_defect": "most", "chemical_potentials_from_elements_at_0_K_eV": {"Sn": -3.73}, "in_equilibrium_with": ["O₂ gas at 1000 K and 1 bar", "solid La₃Ga₅O₁₂ from the Materials Project"]}, "opposite_growth": {"chemical_potentials_from_elements_at_0_K_eV": {"Sn": 0.0}, "in_equilibrium_with": ["elemental Sn"], "adds_to_formation_energy_eV": 3.73}, "unpaired_electrons": {"+2": 0, "+1": 1, "0": 0, "-1": 1, "-2": 0, "-4": 0}}, "structure": {"cell": {"a": 8.281, "c": 5.167}, "sites": [["La", "3e", 0.4279, 0, 0], ["Ga", "2d", "1/3", "2/3", 0.4697], ["Ga", "3f", 0.7558, 0, 0.5], ["Sn", "1a", 0, 0, 0], ["O", "2d", "1/3", "2/3", 0.8191], ["O", "6g", 0.0828, 0.2266, 0.7585], ["O", "6g", 0.147, 0.6886, 0.3049]], "relaxed_in": "r²SCAN", "starting_structure": "a measured one from the Crystallography Open Database"}, "ground_state": {"method": "r²SCAN", "program": "our DFT code", "energy_above_hull_meV_per_atom": 0, "magnetic_order": "none"}, "notes_on_the_results": {"notes": ["By its imaginary polar vibration the perfect crystal would distort at 0 K, and these numbers are for the undistorted form.", "Charges from +4 to −4 were calculated, in a supercell of 69 atoms whose images lie 9.8 Å apart. There, at one mean-value k-point, away from Γ, VASP relaxed 61 defect structures with PBEsol, and then, with r²SCAN, the best at each charge that the defect held. A relaxation stops, often at its first step in the second functional, once it is predicted to gain under 4 meV more in the first or 8 meV in the second, and that gain is counted. One that runs out of steps may have up to 50 meV left. The size correction (after Kumagai and Oba) uses a static permittivity taken as 19 to 112 by axis. In our DFT code's perturbation theory with r²SCAN a polar vibration is imaginary, at 20i cm⁻¹, so the crystal has no static permittivity of its own, and that vibration is taken as real and very soft.", "Aligned by the mean electrostatic potential, HSE06's valence-band top lies 0.77 eV below r²SCAN's, and its conduction-band bottom 0.30 eV above r²SCAN's, whose gap is 4.11 eV with the supercell's settings. These values leave out spin–orbit coupling, which hardly changes the ground state's gap. Unless it is said below, a deep level stays put while those edges move, so its depth changes by that edge's shift.", "At a charge of −4, its 6 nearest O (at first 2.06 Å away) move about 0.3 Å outwards. At a charge of −1, with one unpaired electron and 93% of the atoms' spin on two O, one O atom nearby moves 1.5 Å, and then has 1 O at 1.35 Å. At a charge of 0, one O atom nearby moves 2.0 Å, into the empty site, and then has 2 O at 1.44 to 1.47 Å. At a charge of +1, with one unpaired electron and 76% of the atoms' spin on two O, one O atom nearby moves 1.5 Å towards the site, and then has 2 O at 1.31 to 1.43 Å. At a charge of +3, with one unpaired electron and 84% of the atoms' spin on five O, one O atom nearby moves 2.1 Å, into the empty site, and then has 2 O at 1.29 to 1.45 Å.", "At a charge of −2 it or the atoms near it can rearrange, but the best such structure that was found misses being stable by 0.33 eV where it comes nearest: one O atom nearby moves 1.0 Å, and then has 1 O at 1.50 Å, while 5 other O atoms move 0.5 to 0.7 Å.", "The following capture's numbers are only for information, and aren't settled, since the energy of one of its two charges isn't. At a charge of −1 the defect can capture an electron from the conduction-band bottom, which frees 2.66 eV. The atoms then rearrange, by 19.6 amu^½ Å in mass-weighted distance, and give 1.85 eV to phonons, so the emission peaks at 0.81 eV. Of that relaxation, 0.48 eV is the correction for the cell's size, mostly for the ions' polarisation beyond it. The motion and its forces are only those within the cell. An atom moves by 1.5 Å or more, so that distance is too long if a like site lies nearer. By the forces that set off that motion, the phonons' mean energy is 68 meV, and so the Huang–Rhys factor is 27. That makes the band 0.84 eV wide at half its height in the cold, and 0.90 eV at 300 K. The two states' parabolas cross 0.09 eV up, which is the classical barrier to capture without light. Any error in HSE06's gap passes into these energies. This capture is at the level (−1/−2), 2.52 eV above the valence-band top and 2.66 eV below the conduction-band bottom. That isn't among the levels above, since the state at a charge of −2 misses being stable by 0.33 eV where it comes nearest. In that state, one O atom nearby moves 1.0 Å, and then has 1 O at 1.50 Å, while 5 other O atoms move 0.5 to 0.7 Å.", "At a charge of +4, +2 and 0 at least one starting structure didn't settle, or rearranged the whole cell, and is left out. At a charge of −2 or above, the vacancy's holes can bond the anions around it in many ways. So further starting structures brought those anions together, or moved one towards the empty site. The most promising new structures, if any, were also relaxed in r²SCAN, and count where it finds them clearly lower. A still lower one isn't ruled out.", "At a charge of +3, but for the move of the valence-band top to HSE06's, holes are bound hardly more deeply than in the perfect crystal, if at all, and may lie on the host. So that charge isn't counted. The closed shell at a charge of +2 came out unstable beside a stable open one, from whose structure it wasn't started. So a lower form or spin of it may have been missed, and its energy and levels aren't settled. The closed shell at a charge of −2 came out unstable beside a stable open one, from whose structure it wasn't started. So a lower form or spin of it may have been missed, and its energy and levels aren't settled. Whether a charge more positive than +2 is stable isn't known, since that turns on an energy that this method can't give.", "These numbers aren't settled, and are only for information. The charges that came out stable are +3, +1, 0, −1 and −4. With the Fermi level at the valence-band top, the formation energy came out at 2.84 eV at a charge of +3, 3.94 eV at +2 and 10.20 eV at −2. Counted from the valence-band top, the runs put the level (+3/+1) at 0.92 eV and the level (−1/−4) at 2.18 eV.", "O₂ is taken as no richer than at 1000 K and 1 bar, and all else is at 0 K. With the Fermi level less than 1.62 eV below the conduction-band bottom its energy is below zero, so it would form until it had pushed the Fermi level back.", "The size correction reaches 2.6 eV, so the energy at a charge of −3 and −4 is less sure. Its structure at a charge of +2 isn't described here, and may differ by bonds that are broken or made. Only the nearest neighbours are listed, so longer bonds may be left out. HSE06 often makes so wide a gap too narrow, by a few tenths of an eV or, in the widest, by over 2 eV, so levels may lie further from one edge or both than is given, and one just inside the true gap may be missed. The edges' error also passes into the formation energies of charged states, and of those with a shallow or localised carrier."], "on_the_method": {"known_error": "This sort of defect wasn't checked systematically, but donors' levels deeper than 0.1 eV were 0.4 eV from measured ones on average, and anion vacancies' 0.6 eV; formation energies were 0.5 eV off for Schottky and Frenkel pairs, nearly all in halides, and a like calculation of neutral oxygen vacancies was 0.8 eV off."}}, "run_times": {"this_property": ["Our DFT code, r²SCAN single point (23 atoms, 36 k-points): 14 s on 4 vCPUs (AMD EPYC).", "Our DFT code, HSE06 single point with band energies (23 atoms, 36 k-points, bands at 1 k-point): 1.8 min on 16 vCPUs (AMD EPYC).", "Our DFT code, r²SCAN single point with band energies (23 atoms, 72 k-points, bands at 4 k-points): 20 s on 4 vCPUs (AMD EPYC).", "Our DFT code, r²SCAN DFPT Γ-point phonons, permittivity and Born charges with their ground state (23 atoms, 36 k-points, further k-points of its own for the field's response): 80 s on 16 vCPUs (AMD EPYC).", "pydefect, finite-size charge corrections, 58 runs: 2 to 8 s each on 4 vCPUs (AMD EPYC), summing to 3.3 min.", "Its runs, timed or not, include those on the perfect crystal, and any on an element, but not those behind its hull of competing phases."]}}